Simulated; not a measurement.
{"formula": "ZnGa2Se4", "space_group": "I-4", "property": "a U for most anions' p and metals' d shells, and the gap", "method": {"name": "ACBN0, starting from the crystal as relaxed in r²SCAN", "program": "Octopus 16.4; Quantum ESPRESSO 7.5", "run_in": "PBEsol+U by ACBN0", "as_run": ["Octopus calculated a U, less its J, for each shell below, from its own orbitals and occupations by ACBN0, self-consistently in PBEsol, without spin or spin–orbit coupling and with no atom moved."], "by_quantity": ["band gap: PBEsol with ACBN0's U's"], "in_general": "ACBN0 gives most anions' p shells and most metals' filled or filling d shells a U, from their Hartree–Fock energy, self-consistently in PBEsol without spin–orbit coupling. Its orbitals aren't orthogonalised, which can change gaps by 1 eV. A magnet starts from its ground state's order, and its orbitals' states aren't searched. On 67 crystals, four magnetic, our tests missed measured gaps by 0.5 eV on average, and by up to 2.4. Octopus calculates the U's and the bands, and Quantum ESPRESSO checks the gap with the same U's. Our own scripts read the gaps from them."}, "notes": ["Octopus calculated a U, less its J, for each shell below, from its own orbitals and occupations by ACBN0, self-consistently in PBEsol, without spin or spin–orbit coupling and with no atom moved.", "The band edges were sought on the k-mesh, and at the ground state's own edges and nearest valleys."], "values": {"band_gap_by_ACBN0_in_eV": 2.29, "mean_U_of_the_most_electronegative_anion's_p_shell_by_ACBN0_in_eV": 4.4}, "structure": {"cell": {"a": 5.569, "c": 10.929}, "sites": [["Zn", "2a", 0, 0, 0], ["Ga", "2b", 0, 0, 0.5], ["Ga", "2c", 0, 0.5, 0.25], ["Se", "8g", 0.2362, 0.257, 0.6322]], "relaxed_in": "r²SCAN", "starting_structure": "a calculated one from the Materials Project"}, "notes_on_the_results": {"notes": ["Hubbard U: Ga1 3d 19.90, Ga2 3d 19.90, Zn 3d 9.82 and Se 4p 4.45 eV. No other shell gets one. A state counts towards a U by its share on that shell, so the U is smaller, often by half, where the shell's band mixes with another.", "Band gap: those U's give 2.29 eV (Quantum ESPRESSO, which checks it, gives 2.33 eV). It is direct. In plain PBEsol, on the same structure, the gap is 1.43 eV."]}, "run_times": {"this_calculation": ["Octopus, PBEsol ACBN0 self-consistent DFT+U ground state with a second run without U (7 atoms, 32 k-points, 40×34×40 real-space grid): 10 min on 16 vCPUs (AMD EPYC)."]}}